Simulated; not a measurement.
{"formula": "CuSbS2", "space_group": "Pnma", "property": "the band gap in the modified Becke–Johnson potential, a semilocal stand-in for a hybrid", "method": {"name": "the mBJ potential, starting from the crystal as relaxed in r²SCAN+rVV10", "program": "VASP 6.6.1", "run_in": "mBJ", "in_general": "Tran and Blaha's potential (2009) is made for gaps. It is self-consistent on the ground state's structure and magnetic order, without spin–orbit coupling. In our tests against measured gaps, it erred by 0.2 eV without bias for 29 common s–p semiconductors, where r²SCAN was 0.55 too low. mBJ averaged 0.7 too low for wide-gap insulators, 0.4 for empty d shells and 1.3 for copper(I). Open d shells can be far off. VASP gives the potential and its levels, and our own scripts find the band edges.", "caveats": ["The authors of mBJ fitted its two parameters to the measured band gaps of 23 solids, and this crystal may have been among them."]}, "values": {"band_gap_in_mBJ_in_eV": 1.06, "excess_of_the_least_direct_gap_over_the_band_gap_in_mBJ_in_eV": 0.07}, "structure": {"cell": {"a": 6.045, "b": 3.772, "c": 14.409}, "sites": [["Cu", "4c", 0.2458, 0.25, 0.1736], ["Sb", "4c", 0.2738, 0.25, 0.9364], ["S", "4c", 0.1216, 0.25, 0.3224], ["S", "4c", 0.378, 0.25, 0.5986]], "relaxed_in": "r²SCAN+rVV10", "starting_structure": "a measured one from the Crystallography Open Database"}, "notes_on_the_results": {"notes": ["Band gap in mBJ, by VASP, on the structure that r²SCAN+rVV10 gave: 1.06 eV, indirect, from Γ to a point near k = (0.5, 0.46, 0.5). The least direct gap is 1.13 eV, at a point near k = (0.13, 0, 0). Here k is in the reciprocal axes of the conventional cell.", "The potential's strength c, which follows from the cell's mean of |∇ρ|/ρ, is 1.24. Becke and Johnson's own potential has c = 1.", "Band gap in r²SCAN+rVV10 itself, by our DFT code in the ground state: 0.98 eV, indirect, from Γ to a point near k = (0.49, 0.47, 0.47)."]}, "run_times": {"this_calculation": ["VASP, mBJ ground state and band-edge search (16 atoms, 30 k-points): 8.2 min on 16 vCPUs (AMD EPYC)."]}}